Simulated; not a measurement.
{"formula": "Ir5In7", "space_group": "I4mm", "property": "plasma frequency and Fermi velocity", "method": {"name": "r²SCAN", "program": "The DFT code and BoltzTraP2 26.3.1", "known_error": "In our tests on 28 metals, its plasma frequencies missed the measured ones by 13% in the median and were mostly too high, most of all in the magnets Fe and FeSn, at 1.7 and 2.6 times the measured."}, "notes": ["BoltzTraP2 interpolated the bands from 236 irreducible k-points. The sums over the Fermi surface are at 300 K, without spin–orbit coupling. The plasma frequency is Drude's, unscreened. All electrons are taken to have one mean free path λ, which isn't calculated. Correlations that make electrons heavier are left out."], "values": {"plasma_frequency_eV": 2.99, "rms_fermi_velocity_1e5_m_per_s": 3.36, "resistivity_times_mean_free_path_1e-16_ohm_m2": 19.6, "lowest_plasma_frequency_eV": 1.9, "highest_plasma_frequency_eV": 3.4, "resistivity_times_mean_free_path_along_best_axis_1e-16_ohm_m2": 15.6, "resistivity_times_mean_free_path_along_worst_axis_1e-16_ohm_m2": 41.2}, "structure": {"cell": {"a": 8.724, "c": 6.305}, "sites": [["Ir", "2a", 0, 0, 0], ["Ir", "8d", 0.2369, 0, 0.2783], ["In", "2a", 0, 0, 0.5843], ["In", "4b", 0, 0.5, 0.0428], ["In", "8c", 0.2178, 0.2178, 0.9502]], "relaxed_in": "r²SCAN", "starting_structure": "a calculated one, made by putting other elements into a structure from the Materials Project or the Crystallography Open Database and relaxing it with the learned potential PET-OMat"}, "ground_state": {"method": "r²SCAN", "program": "dft", "energy_above_hull_meV_per_atom": 51, "magnetic_order": "none"}, "notes_on_the_results": {"notes": ["The plasma frequency is 3.40 eV in the ab plane and 1.90 along c, with a root mean square of 2.99. On their own k-mesh, these sums have 0.60 states per eV and atom at the Fermi level.", "The resistivity times λ is 15.6 × 10⁻¹⁶ Ω m² in the ab plane and 41.2 along c, with a harmonic mean of 19.6."]}, "run_times": {"this_property": ["r²SCAN single point with band energies (12 atoms, 256 k-points, bands at 42 k-points): 31 s on 4 vCPUs (AMD EPYC).", "r²SCAN single point with band energies, 4 runs (12 atoms, 256 k-points): from 18 s (bands at 94 k-points) to 49 s (bands at 320 k-points) on 16 vCPUs (AMD EPYC), summing to 2.4 min.", "BoltzTraP2, band interpolation and Boltzmann transport, 3 runs (12 atoms, 6 bands): from 3 s (42 irreducible k-points) to 4 s (236 irreducible k-points) on 4 vCPUs (AMD EPYC), summing to 10 s.", "Together these used 41 vCPU-minutes."]}}